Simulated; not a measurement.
{"material": "amorphous SiO₂/largely crystalline HfO₂ with an oxide layer of 75% Nb and 25% Th", "family": "dipole layers between amorphous silica and largely crystalline hafnia", "design": {"dopant": "Nb", "codopant": "Th", "share": 25}, "added_cations_1e14_per_cm2": {"Nb": 5.44, "Th": 1.81}, "method": "Learned potentials made this structure. NEP89 quenched the two films, and PET-MAD relaxed them, and then, with every mass set to 25 u, melted the middle of the stack at 5000 K, held it at 3200 K for 4.5 ps, cooled it to 1400 K in 9 ps and then to 100 K, and relaxed it. r²SCAN in our DFT code at 500 eV (PAW, Γ point, dipole correction) then relaxed it for up to 12 steps, towards 0.12 eV/Å. Atoms tagged 0 stayed where the potentials put them, and those tagged 2 moved as one body. The undoped stacks' and crystalline oxides' values were calculated beforehand in our DFT code, with the same PAW files. A threshold shift is the vacuum step of a blank, which is the same stack with a layer of HfO₂, less this stack's.", "check_against_measurements": {"summary": "This method missed its check against measured shifts twice. At first, against the stack with no layer, only three of La, Al, Y, Mg and Sc had the right sign, where four were asked. The blank was brought in after that, and Ti, Ta, Sr and three lanthanides were tried, the last with Y standing in for them in the melt. Differences between layers were then 0.32 V off (root mean square), where 0.25 was allowed and predicting no change gives 0.44. Against the blank, ten of the 11 shifts were too negative, and two of the three measured as positive weren't reproduced. The most negative shift was about twice the largest reported for it, and for the four new elements with negative measured shifts, differences were no better than predicting none. So the check supports a large change's direction, and not its size. Most measured doses are unknown, and two values are inferred from abstracts. The other elements, and the gap, thickness and energy, are unchecked.", "properties": {"threshold shift": {"bar": "missed, with differences between layers 0.32 V off, where 0.25 was allowed and predicting no change gives 0.44, and two of three measured positive shifts not reproduced", "least_change_taken_as_resolved": "0.75 V"}}}, "limits": "There is no silicon channel, gate metal or fixed charge, and the layer was put at the interface by hand. The potentials have no explicit long-range electrostatics. PET-MAD's energies favour large dipoles more than r²SCAN's do, so it probably exaggerates differences between layers. The slab's free faces can set its gap. The melt's height is fixed by an assumed volume for each oxide, which the added thickness mostly repeats.", "zero_of_the_shifts": "The blank only adds HfO₂ to HfO₂, which should shift nothing, yet its vacuum step lies 0.26 ± 0.05 V from that of the stack with no layer, for an unknown cause. So the zero of these shifts is unsure by about that much, and those from the blank were mostly more negative than the measured ones. This layer's mean shift is negative from the blank and positive from the stack with no layer, so the calculation doesn't show which way it moves a threshold.", "cells": 126, "threshold_shift_V": {"mean": -0.131, "standard_error": 0.058}, "added_thickness_angstrom": {"mean": 3.297, "standard_error": 0.021}, "slab_gap_r2SCAN_plus_HSE06_opening_eV": {"mean": 4.303, "standard_error": 0.039}, "energy_per_cation_from_crystalline_oxide_eV": {"mean": 0.071, "standard_error": 0.027}, "single_cells_shifts_V": [0.23, -0.79, 0.06, -1.19, -0.26, 0.01, 0.26, -0.73, -0.02, -0.44, 0.56, -0.27, 0.39, -1.23, -0.08, 0.27, -0.05, -2.38, 0.23, 0.71, -0.64, 0.45, 0.95, -1.25, -0.96, 0.12, -0.32, 0.99, -0.14, 0.63, 0.43, -1.04, -0.31, -0.0, -0.48, 0.25, -0.31, 0.35, -0.34, 0.63, 0.18, 0.22, -0.2, 0.18, -0.94, 0.63, 0.89, -0.11, -0.35, 0.26, 0.3, -0.8, 0.42, 0.9, -0.72, -0.51, -0.67, -0.4, -0.21, -0.82, 0.37, -0.23, -0.35, 0.08, 0.5, -0.42, 0.62, -0.34, -0.34, 0.44, -0.02, -0.26, -0.68, -0.39, 0.09, -0.28, 0.36, -1.54, 0.03, -0.43, -0.17, -1.06, -1.19, -0.6, 0.68, -0.01, 1.42, -0.62, -1.14, 0.35, -0.27, 1.24, 0.1, 0.64, 0.28, -0.63, -0.78, -1.13, -0.85, -0.1, -1.3, -0.92, -0.55, 0.55, 0.35, -0.34, 0.01, -0.15, -0.47, -0.13, -0.09, 0.53, -0.2, 1.95, -1.18, 0.02, -0.35, -0.54, 0.23, 0.48, 0.72, -0.08, -1.09, 0.37, -0.6, 0.35], "report": "Means over 126 cells, each ± its standard error. Learned potentials melted, quenched and relaxed them, and r²SCAN relaxed their middles further.\nLeft out: 2 because the gap was under 0.2 eV.\nThreshold shift from the blank: −0.13 ± 0.06 V. Single cells scatter by 0.65 V, with quartiles of −0.53, −0.12 and +0.34 V.\nThat is a dipole of −0.05 ± 0.02 D for each added cation, counted positive where the hafnia's side is positive.\nFrom the stack with no layer, the shift would be +0.15 ± 0.07 V. The check against measurements didn't settle which zero is better. The two zeros give opposite signs here.\nFormal ionic charges on the same atoms, with no electronic screening, would give −0.23 ± 0.33 V from the blank.\nIn 4 of the cells, HSE06 at fixed atoms moves the shift by −0.02 ± 0.02 V. That isn't included.\nNo measured shift was compared for Nb.\nNo measured shift was compared for Th.\nNb: effective coordination number 4.7, with Nb–O bonds of 1.92 Å. Of its oxygens, 24% also bind Si and 52% Hf. Its depths have a standard deviation of 1.9 Å.\nTh: effective coordination number 5.7, with Th–O bonds of 2.33 Å. Of its oxygens, 27% also bind Si and 48% Hf. Its depths have a standard deviation of 2.0 Å.\nAgainst the stack with no layer, Si–O–Si bridges change by −1.0 ± 0.2 a cell, and oxygens on just one Si by +2.1 ± 0.3. Against the blank, whose HfO₂ itself opens about two bridges, they change by +1.0 ± 0.2 and −2.0 ± 0.3.\nThickness added to the stack with no layer: +3.30 ± 0.02 Å. The melt was held 3.22 Å taller, by an assumed 44.3 Å³ for each added cation with its oxygen, so this thickness mostly repeats an input.\nGap of the whole slab: 4.30 ± 0.04 eV, against 5.09 in the blank. It is r²SCAN's mean of 3.22 eV, plus the 1.08 eV that HSE06 adds in 4 of the cells.\nIn r²SCAN the highest filled state lies 95% on O, with 30% in the two unmelted outer layers. In r²SCAN the lowest empty state lies 62% on Nb, 32% on O, with 1% in the two unmelted outer layers. A state's shares are as our DFT code divides it among the atoms, and another division would give other shares.\nEnergy to take in a cation from Nb₂O₅ (space group 15, relaxed in r²SCAN in VASP) and ThO₂ (space group 225, relaxed in r²SCAN in VASP): +0.07 ± 0.03 eV. It includes what the fast quench leaves in the glass.\nr²SCAN's root mean square force on the melted atoms was 0.18 eV/Å before it relaxed them. The largest force left in a cell has a median of 0.10 eV/Å, and is at most 1.73.", "run_times": ["melt and quench of 2 cells with the learned potential PET-MAD, 64 runs (171 atoms): 2,318 to 5,538 s each on 4 vCPUs (AMD EPYC, Intel Xeon).", "r²SCAN relaxation in our DFT code, 128 runs (171 atoms): 137 to 704 s each on 16 vCPUs (AMD EPYC, Intel Xeon).", "HSE06 single point in our DFT code, 4 runs (171 atoms): 494 to 1,164 s each on 16 vCPUs (AMD EPYC, Intel Xeon)."]}